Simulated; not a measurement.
{"formula": "Li2YBiTe4", "space_group": "P2/m", "property": "electric field gradients and quadrupole couplings", "method": {"name": "r²SCAN+rVV10", "program": "dft", "known_error": "In our tests on 74 crystals, 83 quadrupole couplings of various elements lay typically 10% from the measured ones, and within 25% four times in five, though small ones can be far off."}, "notes": ["The gradients are for atoms at rest. Vzz is the tensor's principal value of largest size. A coupling is the size of eQVzz/h, for the isotope's tabulated quadrupole moment Q (Stone, IAEA, INDC(NDS)-0833, 2021, and for Bi arXiv:2503.19488). A site's number counts its element's sites in the structure's order. The gradients are calculated with harder PAW data than usual, which can change the gradients at elements other than Bi by about a tenth.", "Spin–orbit coupling is left out, which can move the gradients at and beside Bi and Te. In our tests it moved some heavy elements' by next to nothing, and Bi's in Bi₂Se₃ by over half.", "The remaining notes are on the crystal's structure and ground state.", "Without spin–orbit coupling, the gap in r²SCAN+rVV10 of a compound of Pb, Bi or Po can be far wider than the real one, as it is in PbTe and Bi₂Te₃.", "With spin–orbit coupling a gap in r²SCAN+rVV10 is usually too narrow, so it needn't be nearer the real one than the gap without."], "caution": "Some of these results are doubtful; see the notes after them.", "values": {"sites": {"Li1": {"Vzz_1e21_V_per_m2": 0.01, "asymmetry": 0.17, "isotope": "7Li", "quadrupole_coupling_size_MHz": 0.0094, "highest_NQR_line_MHz": 0.0047}, "Li2": {"Vzz_1e21_V_per_m2": 0.008, "asymmetry": 0.15, "isotope": "7Li", "quadrupole_coupling_size_MHz": 0.0076, "highest_NQR_line_MHz": 0.0038}, "Y": {"Vzz_1e21_V_per_m2": 0.46, "asymmetry": 0.94}, "Bi": {"Vzz_1e21_V_per_m2": 5.73, "asymmetry": 0.13, "Vzz_axis": "at 46° to its shortest bond (to Te)", "isotope": "209Bi", "quadrupole_coupling_size_MHz": 58.4, "highest_NQR_line_MHz": 9.72}, "Te1": {"Vzz_1e21_V_per_m2": 20.7, "asymmetry": 0.03}, "Te2": {"Vzz_1e21_V_per_m2": -21.3, "asymmetry": 0.13}}}, "structure": {"cell": {"a": 7.476, "b": 4.348, "c": 7.565, "beta": 109.72}, "sites": [["Li", "1a", 0, 0, 0], ["Li", "1f", 0, 0.5, 0.5], ["Y", "1e", 0.5, 0.5, 0], ["Bi", "1g", 0.5, 0, 0.5], ["Te", "2m", 0.2439, 0, 0.7505], ["Te", "2n", 0.2393, 0.5, 0.2428]], "relaxed_in": "r²SCAN+rVV10", "starting_structure": "a calculated one from the Alexandria database"}, "ground_state": {"method": "r²SCAN+rVV10", "program": "dft", "energy_above_hull_meV_per_atom": 10, "magnetic_order": "none"}, "notes_on_the_results": {"notes": ["By Löwdin's projections, Bi's p orbital along the axis of Vzz holds 0.81 electrons, and the two across it 0.83 each on average. These counts move charge from anions to cations, so they compare only between sites with like neighbours, and to about 0.03 electron. In our tests an imbalance of under 0.2 electron followed the gradient poorly.", "Where the asymmetry is near 1, Vzz's sign and axis say little."]}, "run_times": {"this_property": ["r²SCAN+rVV10 single point with electric field gradients (8 atoms, 168 k-points, 800 eV cutoff): 88 s on 4 vCPUs (Intel Xeon).", "r²SCAN+rVV10 single point (8 atoms, 168 k-points): 44 s on 4 vCPUs (Intel Xeon).", "Together these used 8.8 vCPU-minutes."]}}